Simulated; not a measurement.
{"formula": "GdMn12", "space_group": "Imm2", "property": "relaxed structure and formation energy", "method": {"name": "r²SCAN", "program": "dft", "known_error": "On magnetic metals in our tests, it missed measured formation enthalpies by 0.08 eV per atom and volumes by 2% on average. Its competing phases and elements may have used one too. Put on one zero, their energies agreed within 0.13 meV per atom in nine of ten, but about one magnetic run in fifty ended in another state."}, "notes": ["A learned potential took the relaxation's first steps, and DFT finished it. No distortion of lower symmetry was looked for, except any that an order of spins or orbitals brings, so the crystal may be unstable against one.", "The hull is built from a list of measured and predicted phases of these elements, in the same method. Most of those were relaxed by a learned potential and then loosely by DFT, which in a few left the potential's cell as it was.", "In our tests the cohesive energies of 22 transition metals missed by 0.4 eV per atom on average, and a compound carries its elements' errors in proportion.", "The states at the Fermi level are averaged over about 0.1 eV.", "A label such as Mn1 counts that element's sites, in the structure's order.", "A non-collinear magnetic order, of which none was calculated, may be lower.", "r²SCAN can give a metal moments that are too large, or that the real one lacks, and can choose the wrong order.", "r²SCAN's large moments on Mn made several metals' volumes over 5% too large in our tests."], "caution": "Some of these results are doubtful; see the notes after them.", "values": {"formation_energy_eV_per_atom": -0.01, "energy_above_hull_meV_per_atom": 19, "cohesive_energy_eV_per_atom": 3.3, "band_gap_eV": 0.0, "states_at_fermi_level_per_eV_per_atom": 0.42, "unenhanced_sommerfeld_coefficient_mJ_per_K2_per_mol_of_atoms": 0.98, "density_g_per_cm3": 6.49, "volume_Å3_per_atom": 16.06, "magnetic_order": "antiferromagnetic", "kind_of_order_is_decided_in_this_method": true, "net_moment_μB_per_formula_unit": 0.0, "dimensions_of_bonding": 3, "is_polar": false, "nearest_neighbours_Å": {"Mn–Mn": 2.51, "Gd–Mn": 3.14}, "neighbours": {"Gd": "20 Mn at 3.14 to 3.48 Å", "Mn1": "10 Mn at 2.51 to 2.93 Å and 2 Gd at 3.14 and 3.38 Å [distorted icosahedron]", "Mn2": "11 Mn at 2.68 to 2.87 Å and 1 Gd at 3.21 Å", "Mn3": "10 Mn at 2.51 to 2.93 Å and 2 Gd at 3.16 and 3.36 Å [distorted icosahedron]", "Mn4": "11 Mn at 2.69 to 2.87 Å and 1 Gd at 3.21 Å", "Mn5": "10 Mn at 2.51 to 2.82 Å and 2 Gd at 3.43 and 3.48 Å [icosahedron]"}, "lowest_mixture_of_other_formulas": [{"formula": "Mn", "share_of_atoms": 0.628}, {"formula": "Gd6Mn23", "space_group": "Fm-3m", "share_of_atoms": 0.372, "formation_energy_eV_per_atom": -0.079, "structure_is_from": "the Materials Project"}], "energy_above_that_mixture_meV_per_atom": 19}, "measured": ["Measured at an unlisted temperature, in space group I4/mmm: a = 8.624 Å and c = 4.782 Å (Zeitschrift für Kristallographie 124, 152, 1967; COD 8104222). The relaxed volume is 17.4% larger. The relaxed crystal is less symmetric than the measured one: its cell's shape differs by strains of up to 0.1%, and its atoms are displaced by up to 0.19 Å.", "Measured on GdMn12 (I4/mmm): volume 13.68 Å³/atom (diffraction)."], "structure": {"cell": {"a": 9.089, "b": 9.099, "c": 5.05}, "sites": [["Gd", "2a", 0, 0, 0], ["Mn", "4c", 0.2263, 0, 0.4693], ["Mn", "4c", 0.3523, 0, 0.9584], ["Mn", "4d", 0, 0.2267, 0.5248], ["Mn", "4d", 0, 0.3523, 0.0325], ["Mn", "8e", 0.2468, 0.2551, 0.7439]], "relaxed_in": "r²SCAN", "before_relaxation": {"source": "a measured one from the Crystallography Open Database", "space_group": "I4/mmm", "cell": {"a": 8.624, "c": 4.782}, "sites": [["Gd", "2a", 0, 0, 0], ["Mn", "8f", 0.25, 0.25, 0.25], ["Mn", "8i", 0.36, 0, 0], ["Mn", "8j", 0.28, 0.5, 0]]}}, "notes_on_the_results": {"notes": ["Its volume ends 17% larger than in the measured structure from which it began, which is beyond the usual error.", "The crystal's structure is within 0.1 Å of space group I-4m2.", "The crystal's relaxation began in space group I4/mmm with 13 atoms in the primitive cell, and didn't keep that symmetry.", "The formation energy is relative to ferromagnetic hcp Gd and antiferromagnetic δ-Mn (lower in r²SCAN than its usual form).", "No other structure of this formula was found to lie lower."]}, "run_times": {"relaxation_and_ground_state": ["r²SCAN single point (13 atoms, 81 k-points, spin-polarised): 6.0 min on 4 vCPUs (AMD EPYC).", "r²SCAN single point, 9 runs (13 atoms, spin-polarised): from 2.2 min (81 k-points) to 7.7 min (256 k-points, light settings) on 16 vCPUs (AMD EPYC), summing to 46 min.", "r²SCAN relaxation, 17 runs (spin-polarised): from 14 s (13 atoms, 256 k-points, 2 steps) to 2.6 min (26 atoms, 108 k-points, 11 steps) on 16 vCPUs (AMD EPYC), summing to 14 min.", "r²SCAN single point, 20 runs (13 atoms, spin-polarised): from 15 s (45 k-points) to 32 s (256 k-points, light settings) on 4 vCPUs (AMD EPYC), summing to 8.9 min.", "r²SCAN single point, 59 runs (spin-polarised): from 9 s (13 atoms, 256 k-points, light settings) to 69 s (26 atoms, 128 k-points, light settings) on 16 vCPUs (AMD EPYC), summing to 25 min.", "r²SCAN single point with band energies (26 atoms, 224 k-points, bands at 120 k-points, spin-polarised): 2.8 min on 16 vCPUs (AMD EPYC).", "Together these used 24 vCPU-hours."]}}